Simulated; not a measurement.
{"formula": "CaRuRhSi2", "space_group": "I-4m2", "property": "orbital make-up of the electronic states", "method": {"name": "r²SCAN, with Löwdin's projections of the states", "program": "our DFT code", "known_error": "In our tests on 61 crystals, our DFT code and VASP agreed within 0.05 eV on a centre and 1 point on a share nine times in ten, but another choice of orbitals often changes a share by 10 to 60% of itself, and typically moves a centre by 0.1 eV, or by 0.3 for an early metal's d and 0.7 for a metal's p."}, "notes": ["Our DFT code projects the states on free atoms' orbitals, made orthogonal by Löwdin's method, and our own script averages over energy, so counts and shares are approximate.", "A shell's centre is the mean energy of the middle 80% of its filled states, over all its element's atoms, and its marks are the means around their 10% and 90% points. Its count includes its share of the bonds, so a formally empty shell has one too.", "Energies are from the Fermi level, and states are counted down to −12 eV, or −17 for Si 3p. A shell may have gaps between its marks, so its centre is a mean and needn't be a level. Weight in a distant band can pull a mark far out, and the centre too.", "Densities of states are of both spins, and are converged to about 5%, except beside narrow peaks and in dips. Those at the Fermi level are averaged over about 0.1 eV, so beside a steep edge they take in its tail.", "The rest of the states lies in shells that aren't named, such as most elements' outer s, or in no orbital, as between the atoms. Most metals' empty p shells aren't projected on, so their neighbours' counts and shares take in part of that weight.", "The empty d shell of Ca is projected on for the shares, and not for the counts.", "The d shell of Ca is wide enough to take in part of the neighbours' states, so its weight at the Fermi level can be too high."], "values": {"filled_shells": {"Ru 4d": {"electrons_per_atom": 7.7, "centre_eV": -2.54, "lower_mark_eV": -5.1, "upper_mark_eV": -1.0}, "Rh 4d": {"electrons_per_atom": 8.5, "centre_eV": -3.16, "lower_mark_eV": -5.3, "upper_mark_eV": -1.4}, "Si 3p": {"electrons_per_atom": 2.9, "centre_eV": -3.6, "lower_mark_eV": -5.9, "upper_mark_eV": -1.1}}, "states_at_the_fermi_level_per_eV_per_atom": 0.47, "mean_states_per_eV_per_atom_in_ranges_from_the_fermi_level": {"−1.5 to 0 eV": 0.54, "−0.3 to 0 eV": 0.5, "0 to 0.3 eV": 0.35, "0 to 1.5 eV": 0.39}, "shares_at_the_fermi_level_percent": {"Ru 4d": 29, "Si 3p": 23, "Ca 3d": 19, "Rh 4d": 13, "the rest": 16}, "states_at_the_fermi_level_per_eV_per_atom_of_its_element": {"Ca 3d": 0.44, "Ru 4d": 0.69, "Rh 4d": 0.29, "Si 3p": 0.27}}, "structure": {"cell": {"a": 4.138, "c": 9.771}, "sites": [["Ca", "2a", 0, 0, 0], ["Ru", "2c", 0, 0.5, 0.25], ["Rh", "2d", 0, 0.5, 0.75], ["Si", "4e", 0, 0, 0.3678]], "relaxed_in": "r²SCAN", "starting_structure": "a calculated one from the Open Quantum Materials Database"}, "ground_state": {"method": "r²SCAN", "program": "our DFT code", "energy_above_hull_meV_per_atom": 0, "magnetic_order": "none"}, "notes_on_the_results": {"notes": ["Within 1.5 eV of the Fermi level the density of states, per eV and atom and averaged over about 0.1 eV, is highest (1.17) at −1.30 eV. Within 1.5 eV of the Fermi level it is lowest (0.24) at −0.60 eV."]}, "run_times": {"this_property": ["Our DFT code, r²SCAN single point with density of states, 2 runs (5 atoms, 9×9×9 k-mesh, 17×17×17 k-mesh for the density of states): 34 to 40 s each on 4 vCPUs (AMD EPYC).", "Of these, the runs added for the analysis of the shells (methods run: r²SCAN) used 2.3 vCPU-minutes.", "Of these, the runs added for the analysis of the Fermi level (methods run: r²SCAN) used 2.7 vCPU-minutes.", "A calculation may also rest on runs that weren't added for it."]}}